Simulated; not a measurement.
{"material": "amorphous SiO₂/largely crystalline HfO₂ with an oxide layer of 50% Ce and 50% Gd, at 10.9×10¹⁴ cations/cm²", "family": "thinner and thicker dipole layers between amorphous silica and largely crystalline hafnia", "design": {"dopant": "Ce", "codopant": "Gd", "share": 50, "cations": 12}, "added_cations_1e14_per_cm2": {"Ce": 5.44, "Gd": 5.44}, "method": "Learned potentials made this structure. NEP89 quenched the two films, and PET-MAD relaxed them, and then, with every mass set to 25 u, melted the middle of the stack at 5000 K, held it at 3200 K for 4.5 ps, cooled it to 1400 K in 9 ps and then to 100 K, and relaxed it. r²SCAN in VASP at 420 eV (PAW, Γ point, dipole correction) then relaxed it for up to 12 steps, towards 0.12 eV/Å. Atoms tagged 0 stayed where the potentials put them, and those tagged 2 moved as one body. A threshold shift is the vacuum step of a blank, which is the same stack with a layer of HfO₂, less this stack's. The learned potential is poor for open 4f shells, so it melted Y in place of Gd, and only the DFT relaxation tells the two apart. There Gd is trivalent, with its 4f electrons held in the core, so their levels are left out of the gap. Our DFT code has no PAW file of Eu, Gd or Yb with 4f in the core, so VASP calculated these cells. The undoped ones are our DFT code's. The blank's layer has as many cations as this one. What HSE06 adds to the blank is taken from a blank with eight. No cell was tested for whether bonds still join the silica to the hafnia.", "check_against_measurements": "At this dose the method failed its check. With La, Al and Y, mean shifts from the blank were 0.37 V off, where predicting no shift gives 0.29, though the three came out in the measured order. From the stack with no layer, which wasn't the check's zero, they were 0.20 V off. The measured values were interpolated or scaled from other doses, and the other elements and quantities are unchecked at this one. No measured shift was compared for Ce. Measured with Gd alone, in other stacks: about −0.35 V from a cap of unknown dose, though +0.11 V without the gate's silicon overlayer (Caraveo-Frescas et al., Applied Physics Letters, 2012).", "limits": "There is no silicon channel, gate metal or fixed charge, and the layer was put at the interface by hand. The potentials have no explicit long-range electrostatics. PET-MAD's energies favour large dipoles more than r²SCAN's do, so it probably exaggerates differences between layers. The slab's free faces can set its gap. The melt's height is fixed by an assumed volume for each oxide, which the added thickness mostly repeats.", "note": "This is one small glass. Its step scatters from glass to glass by 0.6 to 1.2 V, depending on the layer, so only the mean of many is a prediction. A state's shares are of its weight inside VASP's PAW spheres, and another division would give other shares.", "zero_of_the_shifts": "The blank only adds HfO₂ to HfO₂, which should shift nothing, yet its vacuum step lies 0.41 ± 0.05 V from that of the stack with no layer, for an unknown cause. So the zero of these shifts is unsure by about that much, and those from the blank were mostly more negative than the measured ones.", "threshold_shift_of_all_cells_V": {"mean": -0.702, "standard_error": 0.07, "cells": 125, "mean_from_the_stack_with_no_layer": -0.285}, "r2SCAN": {"vacuum_step_hafnia_less_silica_eV": -1.097, "slab_gap_eV": 1.727, "highest_filled_state_shares": {"Si": 0.0, "O": 0.83, "Hf": 0.03, "Gd": 0.02, "Ce": 0.12}, "lowest_empty_state_shares": {"Si": 0.0, "O": 0.01, "Hf": 0.0, "Gd": 0.0, "Ce": 0.98}, "threshold_shift_V": -0.656, "largest_force_left_eV_per_angstrom": 0.243, "dopants": {"Ce": {"effective_coordination_number": 5.44, "oxygen_bond_angstrom": 2.258, "share_of_its_oxygens_on_Si": 0.27, "share_of_its_oxygens_on_Hf": 0.57}, "Gd": {"effective_coordination_number": 5.62, "oxygen_bond_angstrom": 2.293, "share_of_its_oxygens_on_Si": 0.25, "share_of_its_oxygens_on_Hf": 0.57}}, "Si_O_Si_bridges": 43, "oxygens_on_one_Si": 10, "O_O_bonds": 0}, "structure_from_the_learned_potentials": {"cell_angstrom": [10.5, 10.5, 31.0], "elements": "Si O O O O O O O O O Si O Si O O Si Si Si O O O O Si O O O O O Si O O Si O O O Si Si O O O O O O O O Si O Si O O Si Si Si O Si Si Si Si O O Si O O Si O O O Si O O Si O O O Hf Hf Hf O O Hf Hf O O O O Hf O O O Hf O O Hf O O O Hf O O Hf Hf Hf O Hf O O O O Hf O Hf O O O Hf Hf O O O O Hf O Hf O Hf O O O O Hf O O O O O O O Hf O O O O Hf Hf O O O O O Gd O Gd O O Ce O Gd O O Gd O O O Ce O Ce Ce Gd Gd Ce Ce O O O O O O", "tags": "101111111000101100001001001001001111110001001000101111111000110011000111211211111111222211121212121221211221222221112122212122121222112111211222111111111111111111111111111111111", "positions_angstrom": [[6.816, 4.315, 11.793], [1.604, 3.578, 8.716], [9.039, 1.68, 9.608], [4.282, 2.262, 12.891], [10.428, 3.494, 10.81], [8.124, 9.799, 10.037], [0.667, 9.768, 13.236], [5.851, 4.72, 10.534], [5.584, 9.47, 10.63], [5.848, 6.997, 9.079], [1.526, 3.075, 7.183], [8.261, 9.441, 5.452], [9.274, 2.396, 11.019], [1.726, 1.472, 7.118], [0.862, 5.992, 18.046], [0.856, 6.882, 11.104], [8.939, 3.014, 6.098], [4.393, 4.19, 7.125], [9.164, 0.213, 7.575], [5.529, 4.785, 6.066], [4.046, 1.114, 10.452], [5.599, 0.946, 6.28], [9.341, 0.075, 5.957], [4.083, 8.302, 13.058], [7.541, 5.536, 7.636], [2.897, 3.779, 6.519], [7.113, 0.569, 15.952], [0.413, 10.182, 5.695], [8.28, 0.438, 8.895], [1.92, 7.393, 12.181], [4.138, 5.215, 8.358], [7.196, 8.347, 6.084], [9.934, 6.84, 11.882], [7.057, 0.223, 12.438], [0.68, 10.367, 10.459], [0.653, 0.324, 12.044], [1.467, 9.259, 9.557], [7.706, 5.651, 12.248], [1.435, 9.415, 7.935], [3.192, 10.084, 6.047], [8.231, 4.339, 5.394], [9.885, 1.37, 12.137], [5.116, 2.912, 7.821], [6.744, 0.899, 8.61], [8.352, 6.692, 9.847], [7.1, 5.345, 6.076], [7.702, 2.66, 7.122], [7.386, 6.855, 8.58], [2.987, 9.235, 10.122], [7.171, 6.848, 5.396], [1.382, 3.925, 10.266], [4.905, 5.824, 9.706], [3.323, 1.923, 11.666], [7.879, 3.128, 11.443], [4.323, 10.117, 9.879], [8.395, 6.907, 11.447], [7.06, 9.606, 11.284], [1.708, 10.411, 6.679], [7.702, 8.119, 7.613], [9.097, 1.572, 5.306], [3.51, 6.986, 12.304], [4.815, 10.313, 14.906], [4.488, 10.1, 8.276], [6.295, 1.896, 7.418], [0.732, 7.858, 9.826], [2.615, 3.266, 11.078], [5.653, 8.899, 6.102], [4.717, 10.113, 6.667], [10.487, 3.394, 6.609], [2.117, 1.031, 12.315], [5.11, 6.129, 16.992], [1.376, 5.499, 10.494], [4.75, 5.907, 25.694], [3.715, 9.383, 21.821], [7.5, 0.556, 18.036], [6.189, 9.41, 24.167], [2.297, 4.145, 17.808], [6.365, 5.939, 18.036], [5.183, 2.502, 15.461], [7.876, 0.614, 21.563], [2.57, 7.749, 21.568], [1.56, 2.402, 21.975], [9.015, 2.346, 21.519], [3.646, 6.06, 21.724], [2.308, 5.909, 25.642], [0.939, 2.409, 24.162], [10.001, 9.409, 25.694], [5.074, 0.66, 23.876], [1.131, 5.882, 21.989], [5.262, 2.386, 19.938], [9.036, 0.388, 19.587], [10.323, 7.659, 23.879], [5.144, 9.502, 20.3], [5.075, 7.658, 23.88], [6.582, 0.599, 20.013], [10.324, 4.16, 23.878], [10.382, 9.314, 20.002], [2.308, 2.41, 25.635], [6.43, 9.5, 22.035], [8.855, 4.158, 25.271], [6.192, 2.409, 24.172], [7.914, 4.076, 21.566], [10.001, 5.908, 25.693], [7.87, 7.595, 21.528], [1.141, 9.378, 22.008], [5.074, 4.158, 23.879], [2.35, 0.657, 23.68], [6.487, 5.896, 22.013], [0.94, 5.91, 24.168], [2.309, 9.413, 25.64], [3.602, 4.157, 25.268], [7.56, 2.412, 25.65], [7.602, 4.154, 23.687], [6.404, 7.818, 20.16], [2.459, 4.269, 21.621], [10.494, 5.861, 20.179], [7.602, 0.664, 23.687], [1.172, 0.434, 19.954], [7.601, 7.659, 23.686], [4.75, 9.408, 25.691], [3.602, 0.657, 25.265], [7.808, 7.299, 15.464], [6.189, 5.908, 24.169], [3.79, 5.645, 17.901], [3.604, 7.657, 25.269], [7.559, 9.412, 25.64], [8.986, 9.318, 21.595], [2.352, 4.16, 23.681], [1.217, 7.642, 20.088], [8.854, 7.658, 25.27], [10.003, 2.408, 25.691], [10.323, 0.658, 23.876], [1.392, 4.247, 19.916], [6.587, 4.096, 20.034], [4.75, 2.406, 25.694], [5.259, 10.136, 18.109], [4.13, 3.848, 20.703], [2.378, 0.524, 21.563], [7.56, 5.91, 25.642], [6.435, 2.368, 21.972], [9.009, 5.852, 21.708], [2.352, 7.658, 23.685], [0.939, 9.409, 24.166], [8.855, 0.658, 25.27], [6.203, 2.271, 18.13], [9.172, 4.297, 19.681], [2.012, 7.969, 15.753], [6.201, 3.977, 13.244], [2.27, 3.952, 15.848], [10.352, 2.272, 19.62], [2.449, 0.328, 15.977], [3.983, 4.037, 14.359], [0.741, 2.852, 17.706], [3.814, 7.927, 19.762], [10.072, 3.017, 15.946], [3.997, 6.596, 10.771], [9.079, 7.408, 17.347], [7.8, 9.114, 17.598], [5.495, 5.217, 15.703], [7.6, 4.019, 18.072], [8.808, 2.155, 17.631], [4.736, 7.643, 16.639], [7.555, 8.188, 11.927], [5.175, 5.97, 20.172], [8.506, 3.068, 14.662], [4.238, 1.095, 16.825], [2.19, 7.77, 17.732], [7.528, 5.282, 14.729], [6.358, 8.904, 15.892], [6.413, 1.524, 14.076], [2.676, 9.5, 14.295], [4.026, 0.888, 20.467], [9.142, 7.419, 19.7], [3.628, 2.72, 18.356], [3.668, 5.677, 13.174], [8.904, 4.936, 16.52], [0.232, 8.83, 18.002]]}, "structure_after_r2SCAN": {"cell_angstrom": [10.5, 10.5, 31.0], "elements": "Si O O O O O O O O O Si O Si O O Si Si Si O O O O Si O O O O O Si O O Si O O O Si Si O O O O O O O O Si O Si O O Si Si Si O Si Si Si Si O O Si O O Si O O O Si O O Si O O O Hf Hf Hf O O Hf Hf O O O O Hf O O O Hf O O Hf O O O Hf O O Hf Hf Hf O Hf O O O O Hf O Hf O O O Hf Hf O O O O Hf O Hf O Hf O O O O Hf O O O O O O O Hf O O O O Hf Hf O O O O O Gd O Gd O O Ce O Gd O O Gd O O O Ce O Ce Ce Gd Gd Ce Ce O O O O O O", "tags": "101111111000101100001001001001001111110001001000101111111000110011000111211211111111222211121212121221211221222221112122212122121222112111211222111111111111111111111111111111111", "positions_angstrom": [[6.762, 4.199, 11.625], [1.604, 3.578, 8.716], [9.112, 1.634, 9.579], [4.193, 2.089, 12.819], [10.332, 3.55, 10.775], [8.097, 9.766, 10.006], [0.508, 9.672, 13.248], [5.853, 4.656, 10.367], [5.538, 9.426, 10.636], [5.848, 6.997, 9.079], [1.526, 3.075, 7.183], [8.261, 9.441, 5.452], [9.264, 2.369, 10.985], [1.726, 1.472, 7.118], [0.67, 5.763, 17.698], [0.844, 6.856, 11.098], [8.939, 3.014, 6.098], [4.393, 4.19, 7.125], [9.164, 0.213, 7.575], [5.529, 4.785, 6.066], [3.946, 1.048, 10.384], [5.599, 0.946, 6.28], [9.341, 0.075, 5.957], [4.178, 7.96, 13.156], [7.541, 5.536, 7.636], [2.897, 3.779, 6.519], [6.896, 0.366, 15.755], [0.413, 10.182, 5.695], [8.28, 0.438, 8.895], [1.943, 7.454, 12.12], [4.138, 5.215, 8.358], [7.196, 8.347, 6.084], [9.929, 6.784, 11.89], [7.074, 0.082, 12.428], [0.613, 10.264, 10.466], [0.567, 0.217, 12.051], [1.432, 9.197, 9.542], [7.698, 5.503, 12.11], [1.435, 9.415, 7.935], [3.192, 10.084, 6.047], [8.231, 4.339, 5.394], [9.895, 1.375, 12.121], [5.116, 2.912, 7.821], [6.744, 0.899, 8.61], [8.395, 6.657, 9.804], [7.1, 5.345, 6.076], [7.702, 2.66, 7.122], [7.386, 6.855, 8.58], [2.954, 9.163, 10.099], [7.171, 6.848, 5.396], [1.325, 3.899, 10.266], [4.91, 5.812, 9.663], [3.203, 1.777, 11.619], [7.806, 2.996, 11.317], [4.285, 10.049, 9.86], [8.397, 6.813, 11.409], [7.039, 9.512, 11.243], [1.708, 10.411, 6.679], [7.702, 8.119, 7.613], [9.097, 1.572, 5.306], [3.477, 6.819, 12.256], [4.567, 10.263, 14.683], [4.488, 10.1, 8.276], [6.295, 1.896, 7.418], [0.707, 7.783, 9.786], [2.453, 3.119, 11.11], [5.653, 8.899, 6.102], [4.717, 10.113, 6.667], [10.487, 3.394, 6.609], [2.062, 0.848, 12.318], [4.893, 5.93, 16.643], [1.408, 5.463, 10.551], [4.854, 5.576, 25.284], [3.783, 9.086, 21.4], [7.461, 0.211, 17.751], [6.292, 9.08, 23.757], [1.976, 4.028, 17.326], [6.147, 5.579, 17.652], [5.097, 2.407, 15.373], [8.017, 0.235, 21.212], [2.63, 7.432, 21.168], [1.611, 2.073, 21.551], [9.016, 2.043, 21.135], [3.677, 5.698, 21.338], [2.412, 5.578, 25.233], [1.042, 2.079, 23.752], [10.104, 9.078, 25.284], [5.178, 0.329, 23.466], [1.196, 5.567, 21.574], [5.45, 2.046, 19.913], [9.076, 0.043, 19.268], [10.427, 7.329, 23.469], [5.226, 9.142, 19.902], [5.179, 7.327, 23.47], [6.659, 0.242, 19.753], [10.428, 3.829, 23.468], [10.421, 8.995, 19.649], [2.412, 2.079, 25.225], [6.544, 9.12, 21.655], [8.958, 3.827, 24.861], [6.295, 2.078, 23.762], [8.04, 3.862, 21.19], [10.104, 5.578, 25.284], [7.908, 7.297, 21.14], [1.239, 9.057, 21.621], [5.178, 3.827, 23.47], [2.454, 0.326, 23.27], [6.578, 5.597, 21.625], [1.043, 5.579, 23.758], [2.412, 9.082, 25.23], [3.706, 3.826, 24.858], [7.663, 2.081, 25.24], [7.706, 3.824, 23.277], [6.454, 7.484, 19.755], [2.466, 3.944, 21.189], [10.528, 5.599, 19.752], [7.706, 0.334, 23.277], [1.229, 0.091, 19.569], [7.705, 7.328, 23.276], [4.853, 9.077, 25.281], [3.706, 0.326, 24.855], [7.745, 7.106, 15.112], [6.292, 5.577, 23.76], [3.54, 5.415, 17.431], [3.707, 7.327, 24.859], [7.663, 9.082, 25.23], [9.088, 8.982, 21.278], [2.456, 3.83, 23.271], [1.268, 7.356, 19.698], [8.957, 7.328, 24.86], [10.106, 2.077, 25.281], [10.427, 0.328, 23.466], [1.388, 3.973, 19.486], [6.625, 3.821, 19.758], [4.853, 2.076, 25.284], [5.385, 9.746, 17.856], [4.083, 3.466, 20.196], [2.452, 0.199, 21.143], [7.663, 5.579, 25.232], [6.478, 2.031, 21.654], [9.1, 5.589, 21.35], [2.455, 7.328, 23.275], [1.043, 9.078, 23.756], [8.958, 0.328, 24.86], [6.06, 1.936, 18.001], [9.167, 4.033, 19.327], [1.782, 7.462, 15.359], [6.022, 3.864, 12.994], [1.724, 3.798, 15.351], [10.372, 1.948, 19.258], [2.568, -0.737, 16.36], [3.705, 3.822, 14.207], [0.514, 2.649, 17.284], [3.873, 7.572, 19.417], [9.898, 2.768, 15.534], [4.016, 6.572, 10.734], [9.141, 7.109, 16.926], [7.845, 8.858, 17.198], [5.248, 5.146, 15.283], [7.503, 3.682, 17.736], [8.681, 1.825, 17.319], [4.593, 7.487, 16.38], [7.505, 8.069, 11.853], [5.176, 5.641, 19.795], [8.2, 2.833, 14.38], [4.219, 0.836, 16.747], [2.202, 7.72, 17.351], [7.345, 5.094, 14.476], [6.266, 8.695, 15.544], [6.241, 1.442, 13.917], [2.584, 9.129, 14.233], [4.053, 0.597, 19.974], [9.163, 7.16, 19.35], [3.225, 2.503, 17.581], [3.357, 5.401, 12.928], [8.814, 4.675, 16.19], [0.202, 8.606, 17.662]]}, "run_times": ["melt and quench of 2 cells with the learned potential PET-MAD, 64 runs (177 atoms): 2,506 to 5,642 s each on 4 vCPUs (AMD EPYC, Intel Xeon).", "r²SCAN relaxation in VASP, 128 runs (177 atoms): 2,319 to 20,330 s each on 16 vCPUs (AMD EPYC, Intel Xeon).", "HSE06 single point in VASP, 4 runs (177 atoms): 1,984 to 5,320 s each on 16 vCPUs (AMD EPYC)."]}